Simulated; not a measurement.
{"material": "amorphous SiO₂/largely crystalline HfO₂ with an oxide layer of La", "family": "dipole layers between amorphous silica and largely crystalline hafnia", "design": {"dopant": "La", "codopant": null, "share": 50}, "added_cations_1e14_per_cm2": {"La": 7.26}, "method": "Learned potentials made this structure. NEP89 quenched the two films, and PET-MAD relaxed them, and then, with every mass set to 25 u, melted the middle of the stack at 5000 K, held it at 3200 K for 4.5 ps, cooled it to 1400 K in 9 ps and then to 100 K, and relaxed it. r²SCAN at 500 eV (PAW, Γ point, dipole correction) then relaxed it for up to 12 steps, towards 0.12 eV/Å. Atoms tagged 0 stayed where the potentials put them, and those tagged 2 moved as one body. The undoped stacks' and crystalline oxides' values were calculated beforehand in the DFT code, with the same PAW files. A threshold shift is the vacuum step of a blank, which is the same stack with a layer of HfO₂, less this stack's.", "check_against_measurements": "This method missed its check: for six elements, differences between mean shifts were 0.32 V off, where 0.25 was allowed and predicting no change gives 0.44. That supports a large change's direction, and not its size. The other quantities are unchecked.", "limits": "There is no silicon channel, gate metal or fixed charge, and the layer was put at the interface by hand. The potentials have no explicit long-range electrostatics. PET-MAD's energies favour large dipoles more than r²SCAN's do, so it probably exaggerates differences between layers. The slab's free faces can set its gap. The melt's height is fixed by an assumed volume for each oxide, which the added thickness mostly repeats.", "note": "This is one small glass. Its step scatters from glass to glass by 0.6 to 1.2 V, depending on the layer, so only the mean of many is a prediction. A state's shares are as the DFT code divides it among the atoms, and another division would give other shares.", "zero_of_the_shifts": "The blank only adds HfO₂ to HfO₂, which should shift nothing, yet its vacuum step lies 0.26 ± 0.05 V from that of the stack with no layer, for an unknown cause. So the zero of these shifts is unsure by about that much, and those from the blank were mostly more negative than the measured ones.", "threshold_shift_of_all_cells_V": {"mean": -0.573, "standard_error": 0.06, "cells": 127, "mean_from_the_stack_with_no_layer": -0.309}, "r2SCAN": {"vacuum_step_hafnia_less_silica_eV": -0.755, "slab_gap_eV": 4.389, "highest_filled_state_shares": {"O": 0.93, "Si": 0.01, "Hf": 0.02, "La": 0.04}, "lowest_empty_state_shares": {"O": 0.4, "Si": 0.0, "Hf": 0.59, "La": 0.01}, "threshold_shift_V": -1.036, "largest_force_left_eV_per_angstrom": 0.094, "dopants": {"La": {"effective_coordination_number": 5.5, "oxygen_bond_angstrom": 2.43, "share_of_its_oxygens_on_Si": 0.33, "share_of_its_oxygens_on_Hf": 0.67}}, "Si_O_Si_bridges": 43, "oxygens_on_one_Si": 9, "O_O_bonds": 0}, "structure_from_the_learned_potentials": {"cell_angstrom": [10.5, 10.5, 30.0], "elements": "O O Si O Si O Si O O O O Si O Si O O Si O O O O O O Si O O O O Si O O O Si Si Si O O Si O O Si O Si O O Si Si O O Si O Si Si O Si Si O O O O O O O O O O O Si O O Si Si Hf O O Hf O Hf Hf O O O O O O Hf O Hf O O O O O Hf Hf O Hf Hf O O Hf Hf O O Hf Hf Hf O O Hf O Hf O O O O O O Hf Hf O O O Hf O Hf O O O O O O O O O O O O Hf O O O Hf Hf La La La O La La La O O La O O La O O O O O O O", "tags": "11100011000100101010111111001111011110100100110001010000101110011011010122222211221222221121222212211121121121211122221212121121112111112112112111111111111111111111", "positions_angstrom": [[6.468, 2.997, 10.762], [2.772, 5.459, 10.118], [0.248, 5.28, 12.343], [10.055, 2.446, 9.217], [4.059, 4.326, 6.267], [10.076, 6.903, 8.058], [2.31, 6.783, 10.908], [8.841, 3.386, 11.496], [9.13, 8.247, 6.18], [6.52, 6.773, 8.022], [8.006, 0.011, 6.112], [4.497, 9.078, 10.968], [5.602, 4.932, 6.201], [1.937, 6.441, 5.959], [1.182, 7.475, 9.998], [5.473, 0.71, 6.849], [6.249, 5.247, 13.542], [7.048, 4.171, 8.254], [10.326, 9.729, 16.738], [9.766, 10.467, 7.965], [8.872, 0.316, 10.399], [5.444, 8.275, 9.951], [4.073, 0.057, 10.32], [3.291, 1.368, 9.72], [5.187, 5.044, 9.784], [1.3, 9.79, 12.089], [3.003, 5.303, 5.421], [2.064, 6.485, 7.584], [8.98, 0.433, 12.022], [7.079, 6.323, 12.614], [0.654, 4.148, 11.159], [4.725, 4.96, 13.118], [3.913, 1.186, 6.693], [8.077, 6.491, 11.328], [6.605, 4.308, 9.791], [5.111, 9.456, 12.407], [1.623, 6.242, 12.303], [9.46, 9.825, 6.475], [7.73, 5.27, 10.36], [7.665, 1.368, 8.306], [1.809, 9.397, 6.216], [7.898, 7.747, 10.278], [6.841, 5.403, 7.198], [6.835, 9.361, 8.225], [3.09, 8.752, 14.038], [10.211, 2.906, 10.817], [6.793, 7.977, 9.08], [0.389, 10.054, 5.691], [3.007, 0.001, 5.984], [4.637, 9.24, 13.982], [3.948, 2.685, 5.975], [3.756, 4.444, 9.364], [1.074, 7.456, 8.419], [0.328, 6.162, 5.654], [9.141, 1.09, 8.981], [9.542, 6.713, 6.532], [4.404, 2.198, 16.298], [3.537, 4.511, 7.748], [3.769, 2.916, 9.972], [4.855, 0.125, 14.786], [9.599, 6.325, 11.833], [3.166, 1.264, 8.139], [1.465, 8.93, 7.779], [10.403, 1.562, 11.893], [3.381, 7.914, 11.264], [2.218, 7.992, 5.454], [7.684, 1.323, 12.5], [7.444, 2.849, 12.056], [8.254, 5.712, 6.419], [1.828, 1.337, 10.405], [6.946, 0.243, 7.355], [1.492, 0.822, 11.911], [9.883, 8.806, 24.142], [2.879, 2.309, 22.573], [8.128, 4.713, 24.568], [8.132, 0.899, 23.053], [9.878, 2.311, 22.57], [4.63, 0.899, 23.056], [4.635, 5.072, 19.344], [8.12, 1.467, 20.876], [2.88, 7.557, 22.557], [1.131, 9.951, 24.574], [1.15, 4.797, 17.376], [8.134, 9.955, 24.574], [9.882, 5.029, 22.754], [6.382, 8.808, 24.146], [6.38, 10.284, 22.764], [1.133, 6.144, 23.036], [4.657, 4.633, 17.4], [4.654, 3.525, 20.624], [4.628, 9.954, 24.579], [1.038, 6.396, 20.976], [9.886, 7.557, 22.554], [2.882, 3.562, 24.155], [6.381, 3.565, 24.15], [8.129, 2.269, 24.526], [2.903, 2.294, 20.442], [9.88, 3.563, 24.152], [9.883, 10.283, 22.758], [2.846, 4.064, 15.128], [5.767, 7.141, 16.431], [8.214, 5.342, 18.997], [4.632, 2.267, 24.53], [8.155, 8.833, 19.918], [6.376, 7.835, 20.348], [1.131, 0.898, 23.052], [10.049, 2.191, 20.473], [1.281, 2.099, 16.422], [1.131, 7.508, 24.512], [9.904, 7.846, 20.438], [1.132, 4.707, 24.57], [1.059, 4.992, 19.444], [1.07, 7.2, 15.148], [6.311, 6.561, 18.738], [6.381, 5.03, 22.748], [8.134, 7.515, 24.508], [6.376, 2.31, 22.57], [2.883, 5.027, 22.756], [2.94, 7.863, 20.472], [8.132, 6.148, 23.034], [9.992, 6.602, 18.867], [4.633, 4.711, 24.57], [8.12, 6.409, 20.861], [2.881, 8.806, 24.144], [2.807, 1.433, 18.565], [2.905, 3.405, 17.006], [1.127, 2.264, 24.527], [4.714, 6.443, 20.935], [5.46, 7.954, 14.587], [6.293, 1.33, 18.496], [6.383, 7.56, 22.556], [4.636, 8.806, 19.908], [2.834, 6.438, 19.109], [6.717, 3.959, 19.279], [1.198, 1.045, 20.972], [8.301, 4.964, 17.074], [4.635, 7.514, 24.508], [10.066, 1.086, 18.802], [6.23, 2.165, 20.355], [2.881, 10.282, 22.761], [2.443, 9.653, 17.051], [4.6, 1.056, 20.925], [4.632, 6.146, 23.035], [1.133, 0.562, 17.634], [6.579, 3.277, 16.816], [4.568, 10.462, 17.292], [10.08, 3.77, 15.874], [6.332, 5.509, 15.148], [4.115, 2.464, 13.969], [1.429, 7.549, 17.293], [0.775, 9.273, 14.285], [10.467, 4.609, 13.742], [2.851, 3.94, 19.065], [3.162, 6.344, 14.38], [9.628, 3.984, 19.481], [8.435, 2.042, 16.39], [8.265, 10.493, 17.64], [6.928, 3.688, 13.349], [1.181, 3.499, 20.759], [9.276, 9.825, 13.069], [1.175, 8.724, 19.826], [3.868, 7.178, 16.594], [6.436, 8.909, 17.091], [2.31, 1.563, 13.06]]}, "structure_after_r2SCAN": {"cell_angstrom": [10.5, 10.5, 30.0], "elements": "O O Si O Si O Si O O O O Si O Si O O Si O O O O O O Si O O O O Si O O O Si Si Si O O Si O O Si O Si O O Si Si O O Si O Si Si O Si Si O O O O O O O O O O O Si O O Si Si Hf O O Hf O Hf Hf O O O O O O Hf O Hf O O O O O Hf Hf O Hf Hf O O Hf Hf O O Hf Hf Hf O O Hf O Hf O O O O O O Hf Hf O O O Hf O Hf O O O O O O O O O O O O Hf O O O Hf Hf La La La O La La La O O La O O La O O O O O O O", "tags": "11100011000100101010111111001111011110100100110001010000101110011011010122222211221222221121222212211121121121211122221212121121112111112112112111111111111111111111", "positions_angstrom": [[6.545, 3.083, 10.833], [2.847, 5.53, 10.083], [0.38, 5.318, 12.242], [10.055, 2.446, 9.217], [4.059, 4.326, 6.267], [10.076, 6.903, 8.058], [2.401, 6.847, 10.889], [8.948, 3.484, 11.458], [9.13, 8.247, 6.18], [6.52, 6.773, 8.022], [8.006, 0.011, 6.112], [4.546, 9.15, 10.964], [5.602, 4.932, 6.201], [1.937, 6.441, 5.959], [1.257, 7.528, 9.989], [5.473, 0.71, 6.849], [6.5, 5.446, 13.516], [7.048, 4.171, 8.254], [10.929, 10.091, 16.638], [9.766, 10.467, 7.965], [8.874, 0.359, 10.414], [5.474, 8.278, 9.981], [4.094, 0.085, 10.263], [3.322, 1.41, 9.708], [5.233, 5.082, 9.777], [1.442, 9.892, 12.062], [3.003, 5.303, 5.421], [2.064, 6.485, 7.584], [9.041, 0.512, 12.025], [7.31, 6.498, 12.565], [0.779, 4.159, 11.085], [4.976, 5.183, 13.09], [3.913, 1.186, 6.693], [8.23, 6.566, 11.23], [6.651, 4.351, 9.805], [5.192, 9.634, 12.345], [1.75, 6.273, 12.278], [9.46, 9.825, 6.475], [7.776, 5.339, 10.315], [7.665, 1.368, 8.306], [1.809, 9.397, 6.216], [7.987, 7.806, 10.187], [6.841, 5.403, 7.198], [6.835, 9.361, 8.225], [3.268, 9.047, 14.12], [10.291, 2.938, 10.785], [6.793, 7.977, 9.08], [0.389, 10.054, 5.691], [3.007, 0.001, 5.984], [4.808, 9.542, 13.951], [3.948, 2.685, 5.975], [3.807, 4.478, 9.356], [1.074, 7.456, 8.419], [0.328, 6.162, 5.654], [9.141, 1.09, 8.981], [9.542, 6.713, 6.532], [4.9, 2.624, 16.193], [3.537, 4.511, 7.748], [3.846, 2.944, 9.943], [5.038, 0.464, 14.67], [9.767, 6.358, 11.655], [3.166, 1.264, 8.139], [1.465, 8.93, 7.779], [10.459, 1.61, 11.883], [3.446, 7.978, 11.325], [2.218, 7.992, 5.454], [7.806, 1.45, 12.554], [7.576, 2.971, 12.094], [8.254, 5.712, 6.419], [1.863, 1.434, 10.388], [6.946, 0.243, 7.355], [1.577, 0.934, 11.914], [10.436, 9.278, 24.064], [3.432, 2.781, 22.495], [8.681, 5.185, 24.49], [8.684, 1.371, 22.975], [10.43, 2.783, 22.492], [5.183, 1.371, 22.978], [5.196, 5.512, 19.301], [8.664, 1.908, 20.808], [3.432, 8.029, 22.478], [1.684, 10.423, 24.496], [1.692, 5.13, 17.39], [8.687, 10.427, 24.496], [10.434, 5.502, 22.676], [6.934, 9.28, 24.068], [6.932, 10.756, 22.686], [1.685, 6.616, 22.958], [5.151, 5.008, 17.363], [5.225, 3.98, 20.588], [5.18, 10.426, 24.501], [1.573, 6.854, 20.913], [10.439, 8.029, 22.476], [3.434, 4.034, 24.076], [6.933, 4.037, 24.072], [8.682, 2.741, 24.448], [3.452, 2.764, 20.392], [10.432, 4.035, 24.074], [10.435, 10.756, 22.68], [3.126, 4.406, 15.138], [6.154, 7.51, 16.326], [8.742, 5.762, 18.887], [5.185, 2.739, 24.452], [8.692, 9.269, 19.797], [6.924, 8.264, 20.262], [1.684, 1.37, 22.974], [10.582, 2.622, 20.396], [1.838, 2.398, 16.364], [1.684, 7.98, 24.434], [10.43, 8.276, 20.367], [1.684, 5.179, 24.492], [1.578, 5.426, 19.428], [1.339, 7.322, 15.15], [6.837, 6.981, 18.642], [6.934, 5.502, 22.67], [8.686, 7.987, 24.43], [6.929, 2.782, 22.491], [3.436, 5.499, 22.678], [3.481, 8.347, 20.387], [8.684, 6.62, 22.956], [10.534, 7.017, 18.795], [5.185, 5.183, 24.492], [8.656, 6.858, 20.773], [3.433, 9.278, 24.066], [3.337, 1.995, 18.466], [3.415, 3.789, 17.065], [1.679, 2.736, 24.449], [5.265, 6.903, 20.861], [5.741, 8.32, 14.518], [6.844, 1.738, 18.415], [6.936, 8.032, 22.478], [5.202, 9.255, 19.836], [3.366, 6.909, 19.055], [7.254, 4.387, 19.2], [1.76, 1.495, 20.883], [8.817, 5.348, 16.982], [5.187, 7.986, 24.43], [10.598, 1.478, 18.736], [6.785, 2.611, 20.272], [3.434, 10.754, 22.682], [3.056, 9.976, 17.426], [5.145, 1.517, 20.841], [5.184, 6.618, 22.957], [1.683, 0.916, 17.634], [7.078, 3.682, 16.693], [5.107, 10.895, 17.237], [10.646, 4.108, 15.864], [6.657, 5.827, 15.084], [4.214, 2.734, 13.958], [1.961, 7.934, 17.261], [0.843, 9.318, 14.212], [10.566, 4.677, 13.639], [3.398, 4.433, 19.101], [3.446, 6.615, 14.307], [10.144, 4.402, 19.419], [8.939, 2.385, 16.33], [8.784, 10.899, 17.569], [7.132, 3.869, 13.372], [1.694, 3.937, 20.726], [9.345, 9.875, 13.036], [1.672, 9.171, 19.795], [4.259, 7.46, 16.498], [6.877, 9.291, 16.956], [2.399, 1.726, 13.01]]}, "run_times": ["melt and quench of 2 cells with the learned potential PET-MAD, 64 runs (164 atoms): 2,375 to 5,383 s each on 4 vCPUs (AMD EPYC, Intel Xeon).", "r²SCAN relaxation, 128 runs (164 atoms): 133 to 978 s each on 16 vCPUs (AMD EPYC, Intel Xeon).", "HSE06 single point, 4 runs (164 atoms): 462 to 799 s each on 16 vCPUs (AMD EPYC, Intel Xeon)."]}